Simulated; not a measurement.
{"material": "amorphous GeO₂ on 3C-SiC", "family": "amorphous insulators on silicon, germanium and other cubic channels", "design": {"channel": "3C-SiC", "host": "Ge", "guest": null, "share": 0.2, "nitrogen": 0}, "what": "one periodic stack of amorphous GeO₂ and 3C-SiC(001), with two interfaces", "formula": "C60Ge30O80Si70", "method": "A stack is periodic, with two abrupt interfaces on 3C-SiC(001), and has no native oxide, interlayer, hydrogen or fixed charge. Both of the channel's faces end in Si. The insulator has just enough extra anions to take the electrons of the faces' cut bonds. The insulator was melted and quenched between the faces by the learned potential PET-MAD, with every mass set to 25 u, under restraints that keep the channel whole, its back bonds free of anions, the anions apart and the film unpolarised. Then r²SCAN relaxed it for up to about eight steps at one k-point, with the channel's inner planes held, and lined up the two sides by the potentials at their atoms. The insulator's edges are medians over 6 cells of the glass alone, which PET-MAD quenched and r²SCAN relaxed. They are from PBE0 with 1/ε∞ of exact exchange, in one snapshot of PET-MAD's zero-point and 300 K vibrations. The channel's edges are HSE06's at r²SCAN's lattice, with the valence edge raised as spin–orbit coupling raises r²SCAN's. The code is our DFT code, but for the channel's lattice and spin–orbit shift and the glass's ε∞, which are VASP's.", "check_against_measurements": {"summary": "This method failed its check, against internal photoemission from one group on 12 channels and photoemission from seven groups on silicon. Between channels, a change in the insulator's conduction edge over the channel's valence edge was 0.68 eV off (root mean square), where 0.5 was allowed and predicting no change gives 0.70. A change of insulator was 0.69 eV off for electrons, against 0.64, and 0.87 for holes, against 0.92. Without silica, both were about twice as far off as predicting no change. Against internal photoemission, the conduction edges of insulators other than silica lay 0.5 eV too low on silicon, on average, and 0.5 eV too high on germanium. Barriers for holes were 0.7 eV too high on average, and Al₂O₃'s and HfO₂'s on silicon 0.9 to 2.3 eV too high. Nine of the alloy channels weren't compared, SiGe among them. The channel's gap, which the barrier for electrons subtracts, is unchecked, as are the density, the permittivity and the bonds.", "properties": {}}, "caveats": ["The potential feels no long-range field, and it sets where the ions near the interface end up, and so the interface's dipole. Melting eight pairs again in r²SCAN moved their mean barriers by up to 0.7 eV, and the standard errors leave that out.", "A stack has a gap if r²SCAN gives it over 0.3 eV at its one k-point. The others are averaged in, and the mean is unsound if they are the majority.", "By our own rule, a cell is partly crystallised if its cations' strongest Bragg peak is over half a perfect crystal's. Glassy ones have 0.15 to 0.4 of it, and some lie between.", "The hybrid's gaps of these glasses can miss those of real films by about 2 eV either way. Silica's is 9.9 eV against a measured 8.9 (Afanas'ev and Stesmans, 2000)."], "this_stack": {"electron_barrier_ev": -0.647, "hole_barrier_ev": 5.071, "r2scan_gap_at_one_k_point_ev": 0.329}, "mean_of_all_stacks": {"electron_barrier_ev": 0.73, "hole_barrier_ev": 3.694, "percent_with_a_gap": 80.0}, "partly_crystallised": false, "strongest_bragg_peak_of_the_cations": 0.212, "mean_atom_of_the_channel_faces": {"bonds_to_insulator_anions": 2.05, "bonds_to_insulator_cations": 0.0, "bonds_along_the_face": 0.0, "share_with_under_four_bonds": 0.0}, "largest_force_left_ev_angstrom": 0.108, "quench_ps": 14.1, "structure_from_learned_potential": {"lattice_angstrom": [[8.708, 4.354, 0.0], [-4.354, 8.708, 0.0], [0.0, 0.0, 33.264]], "sites_fractional": [["Si", 0.961, 0.9891, 0.395], ["Si", 0.335, 0.111, 0.3989], ["Si", 0.2015, 0.4018, 0.394], ["Si", 0.4981, 0.4997, 0.3918], ["Si", 0.3969, 0.8026, 0.3914], ["Si", 0.6808, 0.8938, 0.3896], ["Si", 0.6195, 0.206, 0.3902], ["Si", 0.906, 0.2999, 0.3918], ["Si", 0.7889, 0.5994, 0.3909], ["Si", 0.0991, 0.685, 0.4027], ["C", 0.2548, 0.2473, 0.3635], ["C", 0.3514, 0.9585, 0.3617], ["C", 0.4468, 0.6501, 0.3598], ["C", 0.5542, 0.3524, 0.3591], ["C", 0.65, 0.0508, 0.3581], ["C", 0.7405, 0.7473, 0.3581], ["C", 0.8496, 0.4491, 0.3598], ["C", 0.9473, 0.1455, 0.3604], ["C", 0.0447, 0.8471, 0.3649], ["C", 0.1487, 0.5503, 0.3621], ["Si", 0.1024, 0.196, 0.3292], ["Si", 0.1955, 0.9023, 0.3306], ["Si", 0.296, 0.6001, 0.3282], ["Si", 0.4011, 0.2996, 0.328], ["Si", 0.4983, 0.0021, 0.3269], ["Si", 0.5949, 0.698, 0.3263], ["Si", 0.7019, 0.4009, 0.3267], ["Si", 0.8005, 0.0991, 0.3264], ["Si", 0.8991, 0.798, 0.3287], ["Si", 0.001, 0.5012, 0.3282], ["C", 0.15, 0.05, 0.2945], ["C", 0.45, 0.15, 0.2945], ["C", 0.35, 0.45, 0.2945], ["C", 0.65, 0.55, 0.2945], ["C", 0.55, 0.85, 0.2945], ["C", 0.85, 0.95, 0.2945], ["C", 0.75, 0.25, 0.2945], ["C", 0.05, 0.35, 0.2945], ["C", 0.95, 0.65, 0.2945], ["C", 0.25, 0.75, 0.2945], ["Si", 0.0, 0.0, 0.2618], ["Si", 0.3, 0.1, 0.2618], ["Si", 0.2, 0.4, 0.2618], ["Si", 0.5, 0.5, 0.2618], ["Si", 0.4, 0.8, 0.2618], ["Si", 0.7, 0.9, 0.2618], ["Si", 0.6, 0.2, 0.2618], ["Si", 0.9, 0.3, 0.2618], ["Si", 0.8, 0.6, 0.2618], ["Si", 0.1, 0.7, 0.2618], ["C", 0.25, 0.25, 0.2291], ["C", 0.35, 0.95, 0.2291], ["C", 0.45, 0.65, 0.2291], ["C", 0.55, 0.35, 0.2291], ["C", 0.65, 0.05, 0.2291], ["C", 0.75, 0.75, 0.2291], ["C", 0.85, 0.45, 0.2291], ["C", 0.95, 0.15, 0.2291], ["C", 0.05, 0.85, 0.2291], ["C", 0.15, 0.55, 0.2291], ["Si", 0.1, 0.2, 0.1963], ["Si", 0.2, 0.9, 0.1963], ["Si", 0.3, 0.6, 0.1963], ["Si", 0.4, 0.3, 0.1963], ["Si", 0.5, 1.0, 0.1963], ["Si", 0.6, 0.7, 0.1963], ["Si", 0.7, 0.4, 0.1963], ["Si", 0.8, 0.1, 0.1963], ["Si", 0.9, 0.8, 0.1963], ["Si", 1.0, 0.5, 0.1963], ["C", 0.15, 0.05, 0.1636], ["C", 0.45, 0.15, 0.1636], ["C", 0.35, 0.45, 0.1636], ["C", 0.65, 0.55, 0.1636], ["C", 0.55, 0.85, 0.1636], ["C", 0.85, 0.95, 0.1636], ["C", 0.75, 0.25, 0.1636], ["C", 0.05, 0.35, 0.1636], ["C", 0.95, 0.65, 0.1636], ["C", 0.25, 0.75, 0.1636], ["Si", 0.0, 0.0, 0.1309], ["Si", 0.3, 0.1, 0.1309], ["Si", 0.2, 0.4, 0.1309], ["Si", 0.5, 0.5, 0.1309], ["Si", 0.4, 0.8, 0.1309], ["Si", 0.7, 0.9, 0.1309], ["Si", 0.6, 0.2, 0.1309], ["Si", 0.9, 0.3, 0.1309], ["Si", 0.8, 0.6, 0.1309], ["Si", 0.1, 0.7, 0.1309], ["C", 0.25, 0.25, 0.0982], ["C", 0.35, 0.95, 0.0982], ["C", 0.45, 0.65, 0.0982], ["C", 0.55, 0.35, 0.0982], ["C", 0.65, 0.05, 0.0982], ["C", 0.75, 0.75, 0.0982], ["C", 0.85, 0.45, 0.0982], ["C", 0.95, 0.15, 0.0982], ["C", 0.05, 0.85, 0.0982], ["C", 0.15, 0.55, 0.0982], ["Si", 0.0958, 0.1984, 0.0641], ["Si", 0.1982, 0.8993, 0.0648], ["Si", 0.301, 0.5983, 0.0662], ["Si", 0.3997, 0.2998, 0.0658], ["Si", 0.4994, 0.0014, 0.0659], ["Si", 0.5981, 0.703, 0.0663], ["Si", 0.6995, 0.4028, 0.0656], ["Si", 0.8034, 0.103, 0.0642], ["Si", 0.9004, 0.8023, 0.0661], ["Si", 0.9995, 0.5012, 0.0667], ["C", 0.1425, 0.0464, 0.0293], ["C", 0.4493, 0.1506, 0.0331], ["C", 0.35, 0.4489, 0.0334], ["C", 0.6468, 0.5553, 0.0341], ["C", 0.5487, 0.8524, 0.0334], ["C", 0.8521, 0.9503, 0.0317], ["C", 0.7533, 0.2562, 0.0309], ["C", 0.0477, 0.3542, 0.0334], ["C", 0.9495, 0.6514, 0.0347], ["C", 0.2518, 0.7463, 0.0337], ["Si", 0.9989, 0.9674, 0.9943], ["Si", 0.2999, 0.0979, 0.001], ["Si", 0.2009, 0.3945, 0.0018], ["Si", 0.4992, 0.5021, 0.0019], ["Si", 0.3997, 0.7994, 0.0018], ["Si", 0.6967, 0.9072, 0.0018], ["Si", 0.5985, 0.2047, 0.0012], ["Si", 0.8948, 0.3385, 0.9994], ["Si", 0.7934, 0.6188, 0.0034], ["Si", 0.1045, 0.684, 0.003], ["O", 0.9058, 0.2646, 0.6543], ["O", 0.8268, 0.2327, 0.7385], ["O", 0.7512, 0.0297, 0.6719], ["Ge", 0.5521, 0.9609, 0.5282], ["O", 0.2984, 0.4569, 0.5905], ["O", 0.6004, 0.2089, 0.6072], ["O", 0.0523, 0.3442, 0.4153], ["O", 0.3509, 0.9482, 0.9791], ["O", 0.1487, 0.6343, 0.5317], ["O", 0.8497, 0.8325, 0.7204], ["O", 0.0043, 0.4971, 0.6167], ["Ge", 0.5132, 0.8274, 0.7674], ["O", 0.7542, 0.6436, 0.5661], ["O", 0.1949, 0.272, 0.6467], ["Ge", 0.864, 0.1492, 0.693], ["O", 0.7514, 0.2018, 0.819], ["Ge", 0.8157, 0.7722, 0.5336], ["Ge", 0.4196, 0.1155, 0.754], ["O", 0.4865, 0.1615, 0.4163], ["O", 0.3419, 0.1237, 0.5857], ["O", 0.0695, 0.1293, 0.5135], ["O", 0.9333, 0.0157, 0.9509], ["Ge", 0.8667, 0.5337, 0.8262], ["O", 0.3009, 0.1288, 0.7152], ["Ge", 0.1563, 0.2075, 0.6983], ["Ge", 0.2641, 0.7864, 0.5293], ["O", 0.0645, 0.0384, 0.6166], ["O", 0.9596, 0.4006, 0.8034], ["O", 0.5063, 0.6285, 0.6122], ["Ge", 0.1793, 0.16, 0.6015], ["O", 0.4561, 0.6654, 0.7829], ["O", 0.7606, 0.2526, 0.4155], ["Ge", 0.8975, 0.7346, 0.6782], ["O", 0.7515, 0.4619, 0.8609], ["O", 0.3962, 0.9598, 0.7804], ["Ge", 0.6327, 0.2683, 0.558], ["O", 0.0116, 0.204, 0.8815], ["O", 0.463, 0.0044, 0.6567], ["O", 0.8141, 0.9375, 0.4152], ["Ge", 0.4935, 0.0628, 0.6089], ["O", 0.0916, 0.2903, 0.5758], ["Ge", 0.043, 0.5927, 0.4914], ["O", 0.6735, 0.8688, 0.7888], ["Ge", 0.1412, 0.0271, 0.4732], ["O", 0.1088, 0.35, 0.7265], ["O", 0.1412, 0.8668, 0.4955], ["O", 0.2289, 0.738, 0.8284], ["Ge", 0.0543, 0.8671, 0.5987], ["O", 0.8912, 0.6884, 0.4939], ["O", 0.647, 0.0549, 0.9795], ["O", 0.2682, 0.1678, 0.8484], ["O", 0.9778, 0.4212, 0.5012], ["O", 0.7385, 0.2031, 0.9059], ["Ge", 0.2925, 0.6091, 0.7972], ["O", 0.2774, 0.0878, 0.4448], ["O", 0.0603, 0.8197, 0.9777], ["Ge", 0.892, 0.2418, 0.7875], ["O", 0.9161, 0.8757, 0.5657], ["O", 0.2964, 0.4622, 0.8277], ["O", 0.7453, 0.7606, 0.9791], ["O", 0.0301, 0.0819, 0.7004], ["O", 0.5487, 0.3538, 0.9794], ["Ge", 0.1158, 0.5256, 0.7144], ["Ge", 0.9061, 0.164, 0.9215], ["Ge", 0.5925, 0.9786, 0.6924], ["O", 0.1524, 0.541, 0.9792], ["O", 0.5991, 0.1409, 0.523], ["O", 0.0197, 0.0471, 0.4366], ["O", 0.0284, 0.7828, 0.6452], ["O", 0.7916, 0.615, 0.7847], ["O", 0.7219, 0.4593, 0.628], ["O", 0.9613, 0.2693, 0.9605], ["Ge", 0.9983, 0.2807, 0.5302], ["O", 0.2552, 0.7683, 0.4145], ["Ge", 0.87, 0.374, 0.615], ["O", 0.132, 0.5942, 0.4468], ["Ge", 0.691, 0.2914, 0.8611], ["O", 0.424, 0.2653, 0.7816], ["O", 0.2184, 0.8361, 0.5804], ["Ge", 0.6836, 0.6295, 0.6137], ["O", 0.5415, 0.849, 0.4151], ["O", 0.7411, 0.7358, 0.6521], ["O", 0.0313, 0.1319, 0.7973], ["O", 0.9507, 0.5807, 0.7017], ["Ge", 0.0595, 0.7902, 0.8346], ["Ge", 0.8214, 0.7857, 0.7705], ["O", 0.2246, 0.5407, 0.672], ["O", 0.5771, 0.1043, 0.7299], ["Ge", 0.3736, 0.3, 0.8307], ["O", 0.8373, 0.482, 0.9787], ["O", 0.4499, 0.6508, 0.9793], ["O", 0.6441, 0.5488, 0.415], ["O", 0.6898, 0.8686, 0.5092], ["O", 0.5656, 0.9316, 0.5811], ["O", 0.3542, 0.4471, 0.4154], ["O", 0.5445, 0.8227, 0.715], ["O", 0.3848, 0.9292, 0.5141], ["O", 0.1772, 0.6104, 0.7564], ["O", 0.5483, 0.4213, 0.5482], ["Ge", 0.0999, 0.1067, 0.8456], ["Ge", 0.177, 0.459, 0.6275], ["O", 0.5123, 0.2979, 0.8642], ["O", 0.079, 0.9387, 0.8641], ["O", 0.4124, 0.6729, 0.5337], ["O", 0.9695, 0.8488, 0.7929], ["O", 0.9658, 0.6503, 0.8547], ["Ge", 0.4372, 0.5476, 0.5692], ["O", 0.2527, 0.2481, 0.9793], ["O", 0.925, 0.6531, 0.4138], ["O", 0.8284, 0.294, 0.5645]]}, "structure_after_r2scan": {"lattice_angstrom": [[8.708, 4.354, 0.0], [-4.354, 8.708, 0.0], [0.0, 0.0, 33.264]], "sites_fractional": [["Si", 0.9646, 0.9817, 0.3949], ["Si", 0.3366, 0.1114, 0.3966], ["Si", 0.202, 0.4048, 0.3944], ["Si", 0.5017, 0.4994, 0.3907], ["Si", 0.3969, 0.8026, 0.3903], ["Si", 0.681, 0.8945, 0.3884], ["Si", 0.6194, 0.2057, 0.3889], ["Si", 0.9056, 0.2984, 0.3906], ["Si", 0.7927, 0.5995, 0.3904], ["Si", 0.0998, 0.6847, 0.3987], ["C", 0.2554, 0.2485, 0.3634], ["C", 0.3512, 0.9579, 0.3611], ["C", 0.4474, 0.65, 0.3595], ["C", 0.5557, 0.3525, 0.3584], ["C", 0.6499, 0.0506, 0.3574], ["C", 0.7422, 0.7471, 0.358], ["C", 0.8513, 0.449, 0.3594], ["C", 0.9504, 0.1418, 0.3614], ["C", 0.0454, 0.8448, 0.3634], ["C", 0.1503, 0.5488, 0.3607], ["Si", 0.1035, 0.196, 0.3293], ["Si", 0.1959, 0.902, 0.3297], ["Si", 0.2973, 0.5997, 0.3276], ["Si", 0.4015, 0.3, 0.3278], ["Si", 0.4986, 0.0023, 0.3264], ["Si", 0.596, 0.6983, 0.3262], ["Si", 0.7028, 0.4013, 0.3264], ["Si", 0.8018, 0.0983, 0.3266], ["Si", 0.8989, 0.7981, 0.328], ["Si", 0.0017, 0.5007, 0.3276], ["C", 0.15, 0.05, 0.2945], ["C", 0.45, 0.15, 0.2945], ["C", 0.35, 0.45, 0.2945], ["C", 0.65, 0.55, 0.2945], ["C", 0.55, 0.85, 0.2945], ["C", 0.85, 0.95, 0.2945], ["C", 0.75, 0.25, 0.2945], ["C", 0.05, 0.35, 0.2945], ["C", 0.95, 0.65, 0.2945], ["C", 0.25, 0.75, 0.2945], ["Si", 0.0, 0.0, 0.2618], ["Si", 0.3, 0.1, 0.2618], ["Si", 0.2, 0.4, 0.2618], ["Si", 0.5, 0.5, 0.2618], ["Si", 0.4, 0.8, 0.2618], ["Si", 0.7, 0.9, 0.2618], ["Si", 0.6, 0.2, 0.2618], ["Si", 0.9, 0.3, 0.2618], ["Si", 0.8, 0.6, 0.2618], ["Si", 0.1, 0.7, 0.2618], ["C", 0.25, 0.25, 0.2291], ["C", 0.35, 0.95, 0.2291], ["C", 0.45, 0.65, 0.2291], ["C", 0.55, 0.35, 0.2291], ["C", 0.65, 0.05, 0.2291], ["C", 0.75, 0.75, 0.2291], ["C", 0.85, 0.45, 0.2291], ["C", 0.95, 0.15, 0.2291], ["C", 0.05, 0.85, 0.2291], ["C", 0.15, 0.55, 0.2291], ["Si", 0.1, 0.2, 0.1963], ["Si", 0.2, 0.9, 0.1963], ["Si", 0.3, 0.6, 0.1963], ["Si", 0.4, 0.3, 0.1963], ["Si", 0.5, 1.0, 0.1963], ["Si", 0.6, 0.7, 0.1963], ["Si", 0.7, 0.4, 0.1963], ["Si", 0.8, 0.1, 0.1963], ["Si", 0.9, 0.8, 0.1963], ["Si", 1.0, 0.5, 0.1963], ["C", 0.15, 0.05, 0.1636], ["C", 0.45, 0.15, 0.1636], ["C", 0.35, 0.45, 0.1636], ["C", 0.65, 0.55, 0.1636], ["C", 0.55, 0.85, 0.1636], ["C", 0.85, 0.95, 0.1636], ["C", 0.75, 0.25, 0.1636], ["C", 0.05, 0.35, 0.1636], ["C", 0.95, 0.65, 0.1636], ["C", 0.25, 0.75, 0.1636], ["Si", 0.0, 0.0, 0.1309], ["Si", 0.3, 0.1, 0.1309], ["Si", 0.2, 0.4, 0.1309], ["Si", 0.5, 0.5, 0.1309], ["Si", 0.4, 0.8, 0.1309], ["Si", 0.7, 0.9, 0.1309], ["Si", 0.6, 0.2, 0.1309], ["Si", 0.9, 0.3, 0.1309], ["Si", 0.8, 0.6, 0.1309], ["Si", 0.1, 0.7, 0.1309], ["C", 0.25, 0.25, 0.0982], ["C", 0.35, 0.95, 0.0982], ["C", 0.45, 0.65, 0.0982], ["C", 0.55, 0.35, 0.0982], ["C", 0.65, 0.05, 0.0982], ["C", 0.75, 0.75, 0.0982], ["C", 0.85, 0.45, 0.0982], ["C", 0.95, 0.15, 0.0982], ["C", 0.05, 0.85, 0.0982], ["C", 0.15, 0.55, 0.0982], ["Si", 0.0962, 0.1981, 0.0642], ["Si", 0.1991, 0.898, 0.065], ["Si", 0.3016, 0.5978, 0.0661], ["Si", 0.4001, 0.2994, 0.0657], ["Si", 0.4997, 0.0011, 0.0657], ["Si", 0.5981, 0.7028, 0.0662], ["Si", 0.6998, 0.4032, 0.0654], ["Si", 0.8037, 0.1027, 0.0641], ["Si", 0.9008, 0.8014, 0.0661], ["Si", 0.9995, 0.5006, 0.0666], ["C", 0.1443, 0.0452, 0.0294], ["C", 0.45, 0.1503, 0.0326], ["C", 0.3505, 0.4482, 0.0329], ["C", 0.6468, 0.5554, 0.0337], ["C", 0.5491, 0.8525, 0.0329], ["C", 0.8534, 0.9501, 0.0313], ["C", 0.7542, 0.2563, 0.0304], ["C", 0.0477, 0.353, 0.0328], ["C", 0.9498, 0.6505, 0.0344], ["C", 0.2525, 0.7454, 0.0335], ["Si", 0.0046, 0.9637, 0.9957], ["Si", 0.3007, 0.0967, 0.0008], ["Si", 0.2014, 0.3937, 0.0016], ["Si", 0.4995, 0.5021, 0.0015], ["Si", 0.4, 0.7988, 0.0014], ["Si", 0.6976, 0.907, 0.0015], ["Si", 0.5993, 0.2047, 0.0009], ["Si", 0.8948, 0.34, 0.999], ["Si", 0.7935, 0.6192, 0.0032], ["Si", 0.1056, 0.6817, 0.0031], ["O", 0.9691, 0.2307, 0.6518], ["O", 0.8882, 0.2274, 0.7363], ["O", 0.8124, 0.0068, 0.6747], ["Ge", 0.6101, 0.9316, 0.5288], ["O", 0.3547, 0.4269, 0.5891], ["O", 0.6598, 0.1791, 0.6078], ["O", 0.0513, 0.3395, 0.414], ["O", 0.3509, 0.9475, 0.9782], ["O", 0.2233, 0.6011, 0.5248], ["O", 0.9134, 0.8059, 0.7212], ["O", 0.0658, 0.4681, 0.6157], ["Ge", 0.58, 0.8132, 0.7718], ["O", 0.8056, 0.6166, 0.5689], ["O", 0.2563, 0.2443, 0.6477], ["Ge", 0.925, 0.1302, 0.6936], ["O", 0.777, 0.2076, 0.8128], ["Ge", 0.8714, 0.7432, 0.5365], ["Ge", 0.4787, 0.0993, 0.756], ["O", 0.4868, 0.1611, 0.4149], ["O", 0.4003, 0.0937, 0.5872], ["O", 0.0976, 0.0911, 0.5144], ["O", 0.9517, 0.0139, 0.9506], ["Ge", 0.9205, 0.5171, 0.828], ["O", 0.3605, 0.0944, 0.7163], ["Ge", 0.2202, 0.1834, 0.7002], ["Ge", 0.3235, 0.76, 0.5278], ["O", 0.1288, 0.0037, 0.6191], ["O", 0.0117, 0.3849, 0.8037], ["O", 0.5621, 0.5911, 0.6151], ["Ge", 0.2374, 0.1289, 0.6032], ["O", 0.5191, 0.6529, 0.7872], ["O", 0.7602, 0.2518, 0.4142], ["Ge", 0.9584, 0.7043, 0.6799], ["O", 0.7988, 0.4482, 0.8608], ["O", 0.4651, 0.9469, 0.784], ["Ge", 0.6894, 0.2403, 0.5587], ["O", 0.0419, 0.1933, 0.8824], ["O", 0.5277, 0.975, 0.6581], ["O", 0.813, 0.9406, 0.4141], ["Ge", 0.553, 0.0332, 0.61], ["O", 0.1483, 0.2548, 0.5766], ["Ge", 0.0977, 0.5641, 0.4894], ["O", 0.7435, 0.8577, 0.7901], ["Ge", 0.1649, 0.9957, 0.4712], ["O", 0.184, 0.3302, 0.7278], ["O", 0.1945, 0.8439, 0.4969], ["O", 0.286, 0.7289, 0.829], ["Ge", 0.1143, 0.8347, 0.6], ["O", 0.9455, 0.6533, 0.4983], ["O", 0.6503, 0.0555, 0.9785], ["O", 0.3012, 0.1576, 0.8461], ["O", 0.0474, 0.39, 0.5018], ["O", 0.7666, 0.1765, 0.8994], ["Ge", 0.3504, 0.6012, 0.798], ["O", 0.2789, 0.0885, 0.4431], ["O", 0.0621, 0.8165, 0.9774], ["Ge", 0.9333, 0.2314, 0.7875], ["O", 0.9717, 0.8455, 0.5688], ["O", 0.3336, 0.4498, 0.8251], ["O", 0.7464, 0.761, 0.9784], ["O", 0.0897, 0.0629, 0.7025], ["O", 0.5494, 0.3536, 0.9783], ["Ge", 0.1858, 0.5049, 0.7146], ["Ge", 0.9283, 0.1589, 0.9222], ["Ge", 0.6529, 0.9609, 0.6953], ["O", 0.1526, 0.5396, 0.9785], ["O", 0.6569, 0.1121, 0.524], ["O", 0.0276, 0.9964, 0.44], ["O", 0.0877, 0.7507, 0.6464], ["O", 0.8473, 0.5985, 0.7858], ["O", 0.7837, 0.4287, 0.6296], ["O", 0.9602, 0.2799, 0.9578], ["Ge", 0.053, 0.2499, 0.531], ["O", 0.2529, 0.7703, 0.4138], ["Ge", 0.9308, 0.3466, 0.6146], ["O", 0.146, 0.5701, 0.4404], ["Ge", 0.7267, 0.2821, 0.8589], ["O", 0.4641, 0.2529, 0.7808], ["O", 0.2736, 0.7979, 0.5797], ["Ge", 0.7391, 0.5984, 0.6168], ["O", 0.5415, 0.8491, 0.414], ["O", 0.8, 0.7036, 0.6549], ["O", 0.0579, 0.1086, 0.7998], ["O", 0.0171, 0.5519, 0.703], ["Ge", 0.1161, 0.7749, 0.8373], ["Ge", 0.8871, 0.7667, 0.7719], ["O", 0.2875, 0.5165, 0.6707], ["O", 0.6348, 0.0936, 0.7306], ["Ge", 0.4091, 0.2885, 0.8299], ["O", 0.8367, 0.4832, 0.9779], ["O", 0.4499, 0.6504, 0.9784], ["O", 0.6473, 0.5492, 0.414], ["O", 0.7507, 0.8418, 0.5109], ["O", 0.6208, 0.9015, 0.5817], ["O", 0.3601, 0.4455, 0.4143], ["O", 0.6073, 0.8071, 0.7191], ["O", 0.4441, 0.9011, 0.5131], ["O", 0.2543, 0.6017, 0.7531], ["O", 0.6073, 0.3939, 0.5489], ["Ge", 0.1328, 0.0954, 0.848], ["Ge", 0.2381, 0.4299, 0.6274], ["O", 0.5488, 0.2963, 0.8619], ["O", 0.1263, 0.9254, 0.8656], ["O", 0.4774, 0.6525, 0.5365], ["O", 0.0409, 0.8225, 0.7918], ["O", 0.0222, 0.6331, 0.8555], ["Ge", 0.4962, 0.5205, 0.5701], ["O", 0.2512, 0.2462, 0.9784], ["O", 0.9304, 0.6535, 0.4136], ["O", 0.8847, 0.271, 0.5645]]}, "definitions": "The barrier for holes is the channel's valence edge less the insulator's, and that for electrons is the insulator's conduction edge less the channel's. By our own rule, the glass's valence edge passes over one filled level for every 20 anions, which in oxides usually puts it 0.2 to 0.7 eV under the highest, and with nitrogen can put it further. Its conduction edge passes over up to as many empty levels that are spread over fewer than ten atoms.", "run_times": ["r²SCAN and HSE06 on the channel's crystal in our DFT code (8 atoms): 9 s on 16 vCPUs (AMD EPYC).", "melt, quench and vibrations of the glass with PET-MAD, 6 runs (114 atoms): 2,234 to 2,953 s each on 4 vCPUs (AMD EPYC).", "r²SCAN relaxation of the glass in our DFT code, 6 runs (114 atoms): 148 to 634 s each on 16 vCPUs (AMD EPYC, Intel Xeon).", "levels of the glass in our DFT code, once with HSE06 and twice with dielectric-dependent PBE0, 6 runs (114 atoms): 408 to 4,064 s each on 16 vCPUs (AMD EPYC, Intel Xeon).", "melt and quench of the insulator on the channel with PET-MAD, 10 runs (240 atoms): 772 to 3,277 s each on 16 vCPUs (AMD EPYC, Intel Xeon).", "r²SCAN relaxation of the stack in our DFT code, 10 runs (240 atoms): 94 to 391 s each on 16 vCPUs (AMD EPYC, Intel Xeon)."]}